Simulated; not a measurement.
{"formula": "Cs4PbGe3Cl12", "space_group": "Im-3m", "property": "electric field gradients and quadrupole couplings", "method": {"name": "r²SCAN+rVV10", "program": "dft", "known_error": "In our tests on 74 crystals, 83 quadrupole couplings of various elements lay typically 10% from the measured ones, and within 25% four times in five, though small ones can be far off."}, "notes": ["The gradients are for atoms at rest. Vzz is the tensor's principal value of largest size. A coupling is the size of eQVzz/h, for the isotope's tabulated quadrupole moment Q (Stone, IAEA, INDC(NDS)-0833, 2021). A site's number counts its element's sites in the structure's order.", "Spin–orbit coupling is left out, which can move the gradients at and beside Pb. In our tests it moved some heavy elements' by next to nothing, and Bi's in Bi₂Se₃ by over half.", "The remaining notes are on the crystal's structure and ground state.", "Without spin–orbit coupling, the gap in r²SCAN+rVV10 of a compound of Pb, Bi or Po can be far wider than the real one, as it is in PbTe and Bi₂Te₃.", "With spin–orbit coupling a gap in r²SCAN+rVV10 is usually too narrow, so it needn't be nearer the real one than the gap without."], "structure": {"cell": {"a": 10.671}, "sites": [["Cs", "8c", 0.25, 0.25, 0.25], ["Pb", "2a", 0, 0, 0], ["Ge", "6b", 0, 0.5, 0.5], ["Cl", "12d", 0.25, 0, 0.5], ["Cl", "12e", 0.2603, 0, 0]], "relaxed_in": "r²SCAN+rVV10", "starting_structure": "a calculated one from the Alexandria database"}, "values": {"sites": {"Cs": {"Vzz_1e21_V_per_m2": 1.68, "asymmetry": 0.0, "isotope": "133Cs", "quadrupole_coupling_size_MHz": 0.139, "highest_NQR_line_MHz": 0.03}, "Pb": {"Vzz_1e21_V_per_m2": 0.0}, "Ge": {"Vzz_1e21_V_per_m2": -2.07, "asymmetry": 0.0, "isotope": "73Ge", "quadrupole_coupling_size_MHz": 9.81, "highest_NQR_line_MHz": 1.64}, "Cl1": {"Vzz_1e21_V_per_m2": 13.0, "asymmetry": 0.0, "Vzz_axis": "along ⟨100⟩ (towards a neighbouring Ge)", "isotope": "35Cl", "quadrupole_coupling_size_MHz": 25.7, "highest_NQR_line_MHz": 12.8}, "Cl2": {"Vzz_1e21_V_per_m2": 10.4, "asymmetry": 0.0, "Vzz_axis": "along ⟨100⟩ (along its bonds to Ge and Pb)", "isotope": "35Cl", "quadrupole_coupling_size_MHz": 20.6, "highest_NQR_line_MHz": 10.3}}}, "ground_state": {"method": "r²SCAN+rVV10", "program": "dft", "energy_above_hull_meV_per_atom": 28, "magnetic_order": "none"}, "notes_on_the_results": {"notes": ["By Löwdin's projections, Cl1's p orbital along the axis of Vzz holds 1.63 electrons, and the two across it 1.89 each on average; Cl2's p orbital along the axis of Vzz holds 1.66 electrons, and the two across it 1.88 each on average. These counts move charge from anions to cations, so they compare only between sites with like neighbours, and to about 0.03 electron. In our tests such counts followed large changes of a gradient, but not always those of about 10%."]}, "run_times": {"this_property": ["r²SCAN+rVV10 single point with electric field gradients (20 atoms, 4×4×4 k-mesh): 32 s on 4 vCPUs (Intel Xeon).", "r²SCAN+rVV10 single point (20 atoms, 4×4×4 k-mesh): 44 s on 4 vCPUs (Intel Xeon).", "Together these used 5.1 vCPU-minutes."]}}